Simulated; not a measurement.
{"formula": "Ag7PS6", "space_group": "P2_13", "property": "orbital make-up of the electronic states", "method": {"name": "r²SCAN, with Löwdin's projections of the states", "program": "our DFT code", "known_error": "In our tests on 61 crystals, our DFT code and VASP agreed within 0.05 eV on a centre and 1 point on a share nine times in ten, but another choice of orbitals often changes a share by 10 to 60% of itself, and typically moves a centre by 0.1 eV, or by 0.3 for an early metal's d and 0.7 for a metal's p."}, "notes": ["Our DFT code projects the states on free atoms' orbitals, made orthogonal by Löwdin's method, and our own script averages over energy, so counts and shares are approximate.", "A shell's centre is the mean energy of the middle 80% of its filled states, over all its element's atoms, and its marks are the means around their 10% and 90% points. Its count includes its share of the bonds, so a formally empty shell has one too.", "Energies are from the valence-band top, and states are counted down to −12 eV, or −17 for P 3p and S 3p. A shell may have gaps between its marks, so its centre is a mean and needn't be a level. Weight in a distant band can pull a mark far out, and the centre too.", "The shares of the highest filled and the lowest empty state are means over any states that are degenerate with them. Those within 0.3 eV can differ, since a flatter band nearby can outweigh that state.", "The remaining notes are on the crystal's structure and ground state.", "r²SCAN puts Cu's and Ag's filled d levels too high, so such a compound's gap is typically 0.6 to 1.1 eV too narrow, and can close."], "caution": "Some of these results are doubtful; see the notes after them.", "structure": {"cell": {"a": 10.433}, "sites": [["Ag", "4a", 0.0983, 0.0983, 0.0983], ["Ag", "12b", 0.016, 0.3499, 0.3226], ["Ag", "12b", 0.0265, 0.762, 0.7608], ["P", "4a", 0.4982, 0.4982, 0.4982], ["S", "4a", 0.2317, 0.2317, 0.2317], ["S", "4a", 0.6132, 0.6132, 0.6132], ["S", "4a", 0.9655, 0.9655, 0.9655], ["S", "12b", 0.1065, 0.6219, 0.1153]], "relaxed_in": "r²SCAN", "starting_structure": "a calculated one from the Materials Project"}, "values": {"filled_shells": {"Ag 4d": {"electrons_per_atom": 9.8, "centre_eV": -3.24, "lower_mark_eV": -4.6, "upper_mark_eV": -1.6}, "P 3p": {"electrons_per_atom": 2.8, "centre_eV": null, "lower_mark_eV": null, "upper_mark_eV": -3.8}, "S 3p": {"electrons_per_atom": 4.8, "centre_eV": -3.15, "lower_mark_eV": -6.0, "upper_mark_eV": -0.4}}, "shares_within_0.3_eV_of_the_valence_band_top_percent": {"S 3p": 60, "Ag 4d": 34, "the rest": 6}, "shares_within_0.3_eV_of_the_conduction_band_bottom_percent": {"S 3p": 16, "Ag 4d": 9, "the rest": 74}, "shares_of_the_highest_filled_state_percent": {"S 3p": 64, "Ag 4d": 32, "the rest": 4}, "shares_of_the_lowest_empty_state_percent": {"S 3p": 11, "Ag 4d": 10, "the rest": 79}}, "ground_state": {"method": "r²SCAN", "program": "our DFT code", "energy_above_hull_meV_per_atom": 0, "magnetic_order": "none"}, "notes_on_the_results": {"notes": ["Part of P 3p lies far down, among the s bands, which pull its lower mark down to −13.6 eV, and can pull its centre too, which comes out at −8.25 eV, so neither is given as a value.", "The rest of the states lies in shells that aren't named, such as most elements' outer s, or in no orbital, as between the atoms. At the conduction-band bottom it is so large that the named shells are a poor description. Most metals' empty p shells aren't projected on, so their neighbours' counts and shares take in part of that weight."]}, "run_times": {"this_property": ["Our DFT code, r²SCAN single point with density of states (56 atoms, 3×3×3 k-mesh, 6×6×6 k-mesh for the density of states): 4.8 min on 16 vCPUs (AMD EPYC)."]}}